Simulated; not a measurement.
{"formula": "Ca5Mg3Cl16", "space_group": "Cm", "property": "orbital make-up of the electronic states", "method": {"name": "r²SCAN+rVV10, with Löwdin's projections of the states", "program": "our DFT code", "known_error": "In our tests on 61 crystals, our DFT code and VASP agreed within 0.05 eV on a centre and 1 point on a share nine times in ten, but another choice of orbitals often changes a share by 10 to 60% of itself, and typically moves a centre by 0.1 eV, or by 0.3 for an early metal's d and 0.7 for a metal's p."}, "notes": ["Our DFT code projects the states on free atoms' orbitals, made orthogonal by Löwdin's method, and our own script averages over energy, so counts and shares are approximate.", "A shell's centre is the mean energy of the middle 80% of its filled states, over all its element's atoms, and its marks are the means around their 10% and 90% points. Its count includes its share of the bonds, so a formally empty shell has one too.", "Energies are from the valence-band top, and states are counted down to −17 eV. A shell may have gaps between its marks, so its centre is a mean and needn't be a level. Weight in a distant band can pull a mark far out, and the centre too.", "The shares of the highest filled and the lowest empty state are means over any states that are degenerate with them. Those within 0.3 eV can differ, since a flatter band nearby can outweigh that state.", "The rest of the states lies in shells that aren't named, such as most elements' outer s, or in no orbital, as between the atoms. At the lowest empty state it is so large that the named shells are a poor description. Most metals' empty p shells aren't projected on, so their neighbours' counts and shares take in part of that weight.", "The empty d shell of Ca is projected on for the shares, and not for the counts.", "The d shell of Ca is wide enough to take in part of the neighbours' states, so its weight in the filled states can be too high.", "The remaining notes are on the crystal's structure and ground state.", "The gap of a halide in r²SCAN+rVV10 is typically 25 to 35% too narrow, by our tests."], "structure": {"cell": {"a": 13.372, "b": 7.643, "c": 12.254, "beta": 91.59}, "sites": [["Ca", "2a", 0, 0, 0], ["Ca", "2a", 0.1726, 0, 0.7375], ["Ca", "2a", 0.5048, 0, 0.2299], ["Ca", "4b", 0.4164, 0.2495, 0.5009], ["Mg", "2a", 0.6646, 0, 0.4999], ["Mg", "4b", 0.249, 0.2488, 0.0028], ["Cl", "2a", 0.1777, 0, 0.1153], ["Cl", "2a", 0.324, 0, 0.8908], ["Cl", "2a", 0.3437, 0, 0.3665], ["Cl", "2a", 0.514, 0, 0.6195], ["Cl", "2a", 0.6748, 0, 0.1117], ["Cl", "2a", 0.818, 0, 0.3856], ["Cl", "2a", 0.8201, 0, 0.8922], ["Cl", "2a", 0.9928, 0, 0.6332], ["Cl", "4b", 0.0847, 0.2689, 0.3796], ["Cl", "4b", 0.0977, 0.242, 0.8802], ["Cl", "4b", 0.2461, 0.2649, 0.6165], ["Cl", "4b", 0.405, 0.2565, 0.12]], "relaxed_in": "r²SCAN+rVV10", "starting_structure": "a calculated one from the Alexandria database"}, "values": {"filled_shells": {"Cl 3p": {"electrons_per_atom": 5.8, "centre_eV": -1.13, "lower_mark_eV": -2.3, "upper_mark_eV": -0.3}}, "shares_within_0.3_eV_of_the_valence_band_top_percent": {"Cl 3p": 98, "Ca 3d": 1, "the rest": 1}, "shares_within_0.3_eV_of_the_conduction_band_bottom_percent": {"Ca 3d": 69, "Cl 3p": 3, "the rest": 28}, "shares_of_the_highest_filled_state_percent": {"Cl 3p": 99, "the rest": 1}, "shares_of_the_lowest_empty_state_percent": {"Ca 3d": 49, "Cl 3p": 1, "the rest": 50}}, "ground_state": {"method": "r²SCAN+rVV10", "program": "our DFT code", "energy_above_hull_meV_per_atom": 34, "magnetic_order": "none"}, "run_times": {"this_property": ["Our DFT code, r²SCAN+rVV10 single point with density of states, 2 runs (24 atoms, 48 k-points, 405-point k-mesh for the density of states): 2.8 to 3.3 min each on 16 vCPUs (Intel Xeon).", "Of these, the runs added for the analysis of the shells (methods run: r²SCAN+rVV10) used 53 vCPU-minutes.", "Of these, the runs added for the analysis of the band edges (methods run: r²SCAN+rVV10) used 45 vCPU-minutes.", "A calculation may also rest on runs that weren't added for it."]}}